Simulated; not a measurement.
{"formula": "Cu4Zn4Al", "space_group": "I4/mmm", "property": "Bader charges", "method": {"name": "r²SCAN, with Bader's analysis of the density", "program": "our DFT code", "known_error": "In our tests on over 100 crystals, our DFT code's and VASP's mean charges of an element differed by 0.01 e in the median, and by about 0.3 e at most, in perchlorates, where our DFT code's match a calculation with all the electrons."}, "notes": ["A Bader charge is not an oxidation state: in a salt it's usually smaller, and in an alloy it also counts how the atoms share the space.", "Our own script averages the atoms' charges, and gives any maximum of the density on a bond between two like atoms of a non-metal or metalloid to those atoms.", "Electrons between the atoms, as in an electride, count as an atom's unless the density has a maximum there."], "values": {"mean_charges_e": {"Cu": -0.22, "Zn": -0.06, "Al": 1.12}, "mean_basin_volumes_Å3": {"Cu": 13.1, "Zn": 13.2, "Al": 9.7}}, "structure": {"cell": {"a": 7.793, "c": 3.786}, "sites": [["Cu", "8i", 0.3345, 0, 0], ["Zn", "8h", 0.3297, 0.3297, 0], ["Al", "2a", 0, 0, 0]], "relaxed_in": "r²SCAN", "starting_structure": "a calculated one from the Alexandria database"}, "ground_state": {"method": "r²SCAN", "program": "our DFT code", "energy_above_hull_meV_per_atom": 80, "magnetic_order": "none"}, "run_times": {"this_property": ["Our DFT code, r²SCAN single point with Bader charges (9 atoms, 1,029 k-points): 32 s on 4 vCPUs (AMD EPYC)."]}}